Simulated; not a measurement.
{"formula": "BAs", "space_group": "F-43m", "property": "the elastic constants, and the bulk, shear and Young's moduli", "method": {"name": "small strains, starting from the crystal as relaxed in rev-vdW-DF2", "program": "VASP 6.6.1", "run_in": "rev-vdW-DF2", "as_run": ["VASP strained the relaxed crystal, in rev-vdW-DF2."], "in_general": "The cell is strained slightly along each independent direction, its atoms are relaxed, and the elastic constants are read from the stresses, in the ground state's own method and magnetic order. The moduli are Hill's means for a dense polycrystal at 0 K. They say how a perfect crystal gives at first, and nothing of when it yields or breaks. Our DFT code, VASP or ABINIT gives the forces and stresses, and our own scripts fit the constants to them. Outside our DFT code they also relax the atoms, and they correct VASP's stress for its cutoff."}, "notes": ["VASP strained the relaxed crystal, in rev-vdW-DF2."], "structure": {"cell": {"a": 4.795}, "sites": [["B", "4a", 0, 0, 0], ["As", "4c", 0.25, 0.25, 0.25]], "relaxed_in": "rev-vdW-DF2", "starting_structure": "a measured one from the Crystallography Open Database"}, "values": {"bulk_modulus_in_GPa": 133, "shear_modulus_in_GPa": 126, "Young's_modulus_in_GPa": 287}, "notes_on_the_results": {"notes": ["Elastic constants in GPa (atoms relaxed under strains of about 1%): C₁₁ = 268, C₁₂ = 65.7, C₄₄ = 146.", "A polycrystal, by Hill's mean: bulk modulus 133 GPa, shear modulus 126 GPa, Young's modulus 287 GPa, Poisson's ratio 0.14."]}, "run_times": {"this_calculation": ["The learned potential PET-OMat, finite-difference Hessian to precondition DFT's relaxation, 2 runs (2 atoms): 7 to 8 s each on 4 vCPUs (AMD EPYC).", "VASP, rev-vdW-DF2 relaxation in a fixed cell for the elastic constants, 2 runs (2 atoms, 9×9×9 k-mesh, 3 steps): 21 to 29 s each on 16 vCPUs.", "Together these used 14 vCPU-minutes."]}}